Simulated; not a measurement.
{"formula": "TiSi2", "space_group": "Fddd", "property": "plasma frequency and Fermi velocity", "method": {"name": "r²SCAN", "program": "The DFT code and BoltzTraP2 26.3.1", "known_error": "In our tests on 28 metals, its plasma frequencies missed the measured ones by 13% in the median and were mostly too high, most of all in the magnets Fe and FeSn, at 1.7 and 2.6 times the measured."}, "notes": ["BoltzTraP2 interpolated the bands from 428 irreducible k-points. The sums over the Fermi surface are at 300 K, without spin–orbit coupling. The plasma frequency is Drude's, unscreened. All electrons are taken to have one mean free path λ, which isn't calculated. Correlations that make electrons heavier are left out.", "The remaining notes are on the crystal's structure and ground state.", "A real form can lie above another if it is made at high pressure or temperature. DFT can also misrank two forms, as r²SCAN puts rutile above anatase, and hcp Co above bcc."], "structure": {"origin_choice": 2, "cell": {"a": 4.779, "b": 8.24, "c": 8.514}, "sites": [["Ti", "8a", 0.125, 0.125, 0.125], ["Si", "16f", 0.125, 0.4624, 0.125]], "relaxed_in": "r²SCAN", "starting_structure": "a measured one from the Crystallography Open Database"}, "values": {"plasma_frequency_eV": 5.32, "rms_fermi_velocity_1e5_m_per_s": 6.53, "resistivity_times_mean_free_path_1e-16_ohm_m2": 12.1, "lowest_plasma_frequency_eV": 5.12, "highest_plasma_frequency_eV": 5.45, "resistivity_times_mean_free_path_along_best_axis_1e-16_ohm_m2": 10.8, "resistivity_times_mean_free_path_along_worst_axis_1e-16_ohm_m2": 13.8}, "measured": ["Measured: plasma energy 4.2 eV (Drude fit to optical constants).", "Measured: plasma energy 4.2 eV (optical)."], "ground_state": {"method": "r²SCAN", "program": "dft", "energy_above_hull_meV_per_atom": 23, "magnetic_order": "none"}, "notes_on_the_results": {"notes": ["The plasma frequency is 5.45 eV along a, 5.40 along b and 5.12 along c, with a root mean square of 5.32.", "The resistivity times λ is 10.8 × 10⁻¹⁶ Ω m² along a, 12.3 along b and 13.8 along c, with a harmonic mean of 12.1.", "The remaining notes are on the crystal's structure and ground state.", "The crystal lies 23 meV per atom above another structure of this formula, one from the Materials Project in space group Cmcm."]}, "run_times": {"this_property": ["r²SCAN single point with band energies, 2 runs (6 atoms, 8×8×8 k-mesh): 6 s (bands at 160 k-points) and 11 s (bands at 320 k-points) on 4 vCPUs (AMD EPYC).", "r²SCAN single point with band energies (6 atoms, 8×8×8 k-mesh, bands at 428 k-points): 4 s on 16 vCPUs (AMD EPYC).", "BoltzTraP2, band interpolation and Boltzmann transport, 2 runs (6 atoms): 9 s (4 bands, 160 irreducible k-points) and 11 s (5 bands, 428 irreducible k-points) on 4 vCPUs (AMD EPYC).", "Together these used 3.5 vCPU-minutes."]}}